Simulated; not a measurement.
{"material": "amorphous SiO₂/largely crystalline HfO₂ with an oxide layer of 50% Sc and 50% W", "family": "dipole layers between amorphous silica and largely crystalline hafnia", "design": {"dopant": "W", "codopant": "Sc", "share": 50}, "added_cations_1e14_per_cm2": {"Sc": 3.63, "W": 3.63}, "method": "Learned potentials made this structure. NEP89 quenched the two films, and PET-MAD relaxed them, and then, with every mass set to 25 u, melted the middle of the stack at 5000 K, held it at 3200 K for 4.5 ps, cooled it to 1400 K in 9 ps and then to 100 K, and relaxed it. r²SCAN at 500 eV (PAW, Γ point, dipole correction) then relaxed it for up to 12 steps, towards 0.12 eV/Å. Atoms tagged 0 stayed where the potentials put them, and those tagged 2 moved as one body. The undoped stacks' and crystalline oxides' values were calculated beforehand in the DFT code, with the same PAW files. A threshold shift is the vacuum step of a blank, which is the same stack with a layer of HfO₂, less this stack's.", "check_against_measurements": "This method missed its check: for six elements, differences between mean shifts were 0.32 V off, where 0.25 was allowed and predicting no change gives 0.44. That supports a large change's direction, and not its size. The other quantities are unchecked. Measured with Sc alone, in other stacks: −0.05 V for a whole film of its oxide, with fixed charge taken out (Adachi et al., ECS Transactions 11(4), 157, 2007). No measured shift was compared for W.", "limits": "There is no silicon channel, gate metal or fixed charge, and the layer was put at the interface by hand. The potentials have no explicit long-range electrostatics. PET-MAD's energies favour large dipoles more than r²SCAN's do, so it probably exaggerates differences between layers. The slab's free faces can set its gap. The melt's height is fixed by an assumed volume for each oxide, which the added thickness mostly repeats.", "note": "This is one small glass. Its step scatters from glass to glass by 0.6 to 1.2 V, depending on the layer, so only the mean of many is a prediction. A state's shares are as the DFT code divides it among the atoms, and another division would give other shares.", "zero_of_the_shifts": "The blank only adds HfO₂ to HfO₂, which should shift nothing, yet its vacuum step lies 0.26 ± 0.05 V from that of the stack with no layer, for an unknown cause. So the zero of these shifts is unsure by about that much, and those from the blank were mostly more negative than the measured ones. This layer's mean shift is negative from the blank and positive from the stack with no layer, so the calculation doesn't show which way it moves a threshold.", "threshold_shift_of_all_cells_V": {"mean": -0.121, "standard_error": 0.074, "cells": 128, "mean_from_the_stack_with_no_layer": 0.144}, "r2SCAN": {"vacuum_step_hafnia_less_silica_eV": 0.019, "slab_gap_eV": 1.892, "highest_filled_state_shares": {"O": 0.96, "Si": 0.0, "Hf": 0.04, "W": 0.0, "Sc": 0.0}, "lowest_empty_state_shares": {"O": 0.41, "Si": 0.03, "Hf": 0.0, "W": 0.56, "Sc": 0.0}, "threshold_shift_V": -1.434, "largest_force_left_eV_per_angstrom": 0.115, "dopants": {"Sc": {"effective_coordination_number": 4.63, "oxygen_bond_angstrom": 2.049, "share_of_its_oxygens_on_Si": 0.31, "share_of_its_oxygens_on_Hf": 0.5}, "W": {"effective_coordination_number": 4.17, "oxygen_bond_angstrom": 1.797, "share_of_its_oxygens_on_Si": 0.35, "share_of_its_oxygens_on_Hf": 0.29}}, "Si_O_Si_bridges": 42, "oxygens_on_one_Si": 12, "O_O_bonds": 0}, "structure_from_the_learned_potentials": {"cell_angstrom": [10.5, 10.5, 30.0], "elements": "O O O O O Si Si O Si Si Si O Si Si O O O Si O Si Si O O Si Si Si O O O O O Si O O O O O O O O Si O O O Si O O O O O O O O Si O O O Si Si O Si Si Si O Si O Si O O O O O Hf O O O Hf O Hf O O O O O O O Hf O O O Hf Hf O O O O Hf O O O O O O Hf Hf O Hf O Hf O O Hf O O Hf Hf O O Hf O Hf O Hf O Hf O Hf O O Hf O Hf O O Hf O O O O O O O Hf Hf O O O O W O O O Sc O O O O O Sc O O W W O O O Sc W Sc O", "tags": "10101100000011110010110100110001001100111010000101011100101101001011011021122222121211221221222121211111111222211122211221121112221212122121121111111111111111111111111111", "positions_angstrom": [[8.553, 7.866, 11.231], [6.463, 9.793, 5.385], [10.296, 4.276, 13.143], [7.145, 3.904, 5.766], [6.073, 7.453, 12.001], [9.27, 0.793, 9.109], [5.062, 9.721, 6.223], [4.737, 3.018, 6.309], [2.286, 0.317, 6.302], [1.471, 7.931, 7.571], [6.609, 5.971, 8.658], [3.157, 4.156, 8.039], [2.322, 7.323, 10.391], [9.062, 4.389, 12.121], [1.476, 8.039, 9.202], [2.918, 10.042, 17.97], [5.326, 6.929, 8.283], [5.747, 4.28, 6.5], [1.388, 7.406, 11.703], [3.699, 2.698, 7.498], [9.15, 9.351, 11.392], [4.16, 3.918, 13.536], [3.79, 0.089, 5.666], [3.477, 4.189, 14.991], [8.681, 3.822, 6.333], [6.807, 9.943, 8.652], [9.677, 9.993, 10.012], [0.448, 2.527, 17.19], [4.597, 8.189, 6.113], [6.177, 4.528, 8.051], [0.676, 4.201, 8.677], [3.73, 1.988, 10.166], [8.748, 3.639, 7.953], [8.982, 10.395, 5.446], [2.604, 8.779, 13.5], [6.941, 5.887, 10.21], [1.889, 9.407, 7.014], [8.011, 6.479, 7.937], [9.769, 2.137, 9.85], [7.627, 0.771, 9.106], [2.181, 4.358, 9.297], [4.516, 2.015, 8.717], [3.367, 1.431, 13.295], [9.978, 0.842, 7.662], [9.97, 1.032, 6.046], [5.452, 10.163, 7.762], [8.366, 7.775, 5.623], [2.523, 3.111, 10.266], [2.732, 6.909, 7.319], [10.309, 9.304, 12.517], [0.962, 0.732, 5.438], [1.766, 9.653, 20.678], [3.071, 0.574, 10.49], [0.383, 4.904, 14.547], [9.45, 2.54, 5.686], [2.49, 1.681, 7.176], [5.133, 9.869, 12.1], [7.912, 9.303, 5.964], [5.298, 8.612, 11.134], [6.324, 9.028, 9.908], [9.066, 6.73, 6.677], [7.416, 6.726, 11.501], [4.341, 6.862, 6.974], [4.889, 5.607, 6.069], [4.486, 2.47, 12.898], [9.337, 5.275, 5.996], [9.764, 3.642, 9.226], [3.775, 8.08, 10.705], [0.046, 7.358, 7.008], [2.508, 5.752, 10.031], [9.411, 4.534, 10.554], [7.828, 9.237, 7.597], [9.552, 9.393, 23.075], [3.471, 2.002, 18.309], [5.239, 9.312, 15.727], [0.165, 0.643, 22.796], [6.884, 7.642, 24.166], [5.732, 2.392, 24.605], [4.293, 2.391, 23.086], [2.924, 9.384, 24.548], [0.765, 6.449, 14.128], [0.48, 5.893, 24.611], [7.413, 9.54, 17.398], [5.733, 5.896, 24.605], [1.786, 4.16, 14.96], [7.479, 7.098, 15.79], [6.884, 4.143, 24.171], [2.923, 5.887, 24.559], [3.431, 7.445, 19.036], [0.166, 4.141, 22.799], [9.55, 2.393, 23.078], [0.267, 5.735, 19.178], [2.887, 0.641, 22.6], [5.413, 4.141, 22.79], [2.924, 2.383, 24.564], [2.438, 0.308, 15.566], [9.551, 5.893, 23.074], [3.72, 2.474, 20.936], [0.481, 2.39, 24.615], [9.324, 2.814, 20.872], [8.244, 2.941, 12.273], [9.343, 9.234, 20.942], [5.553, 7.347, 17.819], [5.421, 3.262, 18.048], [8.32, 5.492, 16.974], [8.446, 1.177, 14.451], [6.91, 0.389, 18.954], [5.414, 7.639, 22.78], [4.295, 5.889, 23.085], [2.89, 7.629, 22.6], [8.171, 2.396, 24.543], [8.374, 7.552, 20.324], [3.826, 2.976, 16.054], [1.498, 5.53, 17.577], [1.632, 7.638, 24.185], [1.631, 4.138, 24.191], [8.14, 4.143, 22.586], [8.948, 0.747, 19.069], [5.251, 7.502, 20.011], [8.14, 0.647, 22.586], [6.881, 0.643, 24.169], [6.661, 2.953, 19.569], [3.219, 0.659, 20.115], [8.172, 9.393, 24.536], [2.984, 4.319, 20.474], [8.873, 6.825, 18.398], [0.107, 9.876, 19.552], [2.888, 4.13, 22.607], [0.482, 9.39, 24.613], [4.297, 9.389, 23.077], [1.115, 1.156, 19.608], [1.633, 0.639, 24.187], [9.133, 4.318, 18.649], [0.168, 7.643, 22.791], [7.955, 4.217, 20.5], [5.733, 9.393, 24.599], [8.172, 5.896, 24.538], [9.382, 5.806, 20.901], [8.142, 7.64, 22.584], [4.172, 8.984, 20.941], [6.849, 8.826, 19.825], [5.411, 0.643, 22.784], [10.178, 2.397, 18.996], [2.314, 7.749, 20.641], [0.508, 8.969, 15.004], [5.166, 0.474, 19.736], [3.948, 5.554, 15.64], [8.075, 5.622, 12.508], [7.602, 1.418, 13.019], [6.836, 6.138, 20.321], [9.706, 4.95, 15.643], [3.927, 4.584, 18.603], [2.076, 3.438, 17.447], [1.587, 5.829, 20.731], [4.819, 2.495, 11.312], [8.029, 10.438, 11.999], [4.188, 5.964, 21.005], [5.988, 1.393, 17.358], [3.267, 10.304, 12.268], [6.679, 4.453, 17.084], [1.282, 3.767, 19.425], [1.771, 9.519, 16.612], [0.973, 8.152, 13.474], [2.499, 7.926, 16.339], [0.534, 7.764, 19.476], [0.224, 9.702, 17.518], [4.057, 0.893, 16.737], [6.417, 8.33, 16.588], [3.315, 6.362, 17.339], [5.937, 1.905, 13.568]]}, "structure_after_r2SCAN": {"cell_angstrom": [10.5, 10.5, 30.0], "elements": "O O O O O Si Si O Si Si Si O Si Si O O O Si O Si Si O O Si Si Si O O O O O Si O O O O O O O O Si O O O Si O O O O O O O O Si O O O Si Si O Si Si Si O Si O Si O O O O O Hf O O O Hf O Hf O O O O O O O Hf O O O Hf Hf O O O O Hf O O O O O O Hf Hf O Hf O Hf O O Hf O O Hf Hf O O Hf O Hf O Hf O Hf O Hf O O Hf O Hf O O Hf O O O O O O O Hf Hf O O O O W O O O Sc O O O O O Sc O O W W O O O Sc W Sc O", "tags": "10101100000011110010110100110001001100111010000101011100101101001011011021122222121211221221222121211111111222211122211221121112221212122121121111111111111111111111111111", "positions_angstrom": [[8.527, 7.913, 11.247], [6.463, 9.793, 5.385], [10.3, 4.314, 13.122], [7.145, 3.904, 5.766], [6.047, 7.461, 11.987], [9.263, 0.805, 9.109], [5.062, 9.721, 6.223], [4.737, 3.018, 6.309], [2.286, 0.317, 6.302], [1.471, 7.931, 7.571], [6.609, 5.971, 8.658], [3.157, 4.156, 8.039], [2.307, 7.329, 10.4], [9.063, 4.429, 12.117], [1.471, 8.042, 9.194], [2.833, 10.045, 17.977], [5.326, 6.929, 8.283], [5.747, 4.28, 6.5], [1.384, 7.408, 11.706], [3.699, 2.698, 7.498], [9.162, 9.382, 11.403], [4.163, 3.951, 13.554], [3.79, 0.089, 5.666], [3.441, 4.221, 15.004], [8.681, 3.822, 6.333], [6.807, 9.943, 8.652], [9.666, 10.005, 10.002], [0.325, 2.585, 17.189], [4.597, 8.189, 6.113], [6.177, 4.528, 8.051], [0.676, 4.201, 8.677], [3.738, 2.001, 10.18], [8.748, 3.639, 7.953], [8.982, 10.395, 5.446], [2.609, 8.776, 13.527], [6.95, 5.91, 10.203], [1.889, 9.407, 7.014], [8.011, 6.479, 7.937], [9.765, 2.148, 9.848], [7.621, 0.785, 9.079], [2.182, 4.364, 9.298], [4.516, 2.015, 8.717], [3.388, 1.46, 13.312], [9.978, 0.842, 7.662], [9.97, 1.032, 6.046], [5.452, 10.163, 7.762], [8.366, 7.775, 5.623], [2.527, 3.119, 10.263], [2.732, 6.909, 7.319], [10.355, 9.335, 12.473], [0.962, 0.732, 5.438], [1.609, 9.694, 20.692], [3.083, 0.591, 10.517], [0.353, 4.928, 14.556], [9.45, 2.54, 5.686], [2.49, 1.681, 7.176], [5.105, 9.874, 12.103], [7.912, 9.303, 5.964], [5.272, 8.624, 11.131], [6.312, 9.049, 9.911], [9.066, 6.73, 6.677], [7.404, 6.756, 11.502], [4.341, 6.862, 6.974], [4.889, 5.607, 6.069], [4.496, 2.51, 12.915], [9.337, 5.275, 5.996], [9.762, 3.653, 9.23], [3.768, 8.079, 10.676], [0.046, 7.358, 7.008], [2.501, 5.762, 10.016], [9.408, 4.555, 10.544], [7.828, 9.237, 7.597], [9.4, 9.455, 23.074], [3.361, 2.027, 18.292], [5.166, 9.252, 15.672], [0.013, 0.705, 22.794], [6.732, 7.705, 24.164], [5.58, 2.455, 24.604], [4.141, 2.453, 23.084], [2.772, 9.447, 24.546], [0.769, 6.469, 14.158], [0.328, 5.956, 24.61], [7.293, 9.548, 17.397], [5.581, 5.958, 24.604], [1.749, 4.164, 14.94], [7.384, 7.078, 15.783], [6.732, 4.206, 24.17], [2.771, 5.95, 24.558], [3.3, 7.492, 19.038], [0.014, 4.203, 22.797], [9.397, 2.455, 23.076], [0.151, 5.777, 19.17], [2.735, 0.704, 22.599], [5.261, 4.203, 22.788], [2.772, 2.446, 24.563], [2.375, 0.317, 15.57], [9.399, 5.955, 23.072], [3.583, 2.524, 20.926], [0.328, 2.452, 24.614], [9.196, 2.87, 20.867], [8.234, 2.982, 12.266], [9.21, 9.282, 20.926], [5.443, 7.385, 17.846], [5.316, 3.287, 18.066], [8.239, 5.484, 16.964], [8.486, 1.297, 14.475], [6.797, 0.386, 18.956], [5.262, 7.701, 22.778], [4.143, 5.951, 23.083], [2.738, 7.691, 22.598], [8.019, 2.459, 24.542], [8.251, 7.597, 20.321], [3.776, 3.003, 16.053], [1.382, 5.558, 17.572], [1.48, 7.7, 24.183], [1.479, 4.2, 24.19], [7.988, 4.205, 22.585], [8.83, 0.794, 19.062], [5.118, 7.565, 20.028], [7.988, 0.709, 22.584], [6.729, 0.706, 24.167], [6.528, 3.035, 19.595], [3.092, 0.696, 20.147], [8.019, 9.456, 24.534], [2.854, 4.369, 20.483], [8.73, 6.844, 18.377], [-0.018, 9.914, 19.545], [2.736, 4.193, 22.606], [0.329, 9.453, 24.611], [4.145, 9.452, 23.076], [1.023, 1.193, 19.571], [1.481, 0.701, 24.185], [9.026, 4.351, 18.643], [0.016, 7.706, 22.789], [7.833, 4.279, 20.515], [5.581, 9.455, 24.597], [8.02, 5.959, 24.536], [9.254, 5.862, 20.892], [7.99, 7.703, 22.582], [4.021, 9.059, 20.93], [6.717, 8.878, 19.827], [5.259, 0.705, 22.782], [10.069, 2.436, 19.009], [2.172, 7.794, 20.644], [0.422, 9.034, 14.953], [5.039, 0.541, 19.694], [3.872, 5.593, 15.654], [8.071, 5.654, 12.499], [7.625, 1.467, 13.045], [6.703, 6.203, 20.349], [9.645, 4.962, 15.612], [3.801, 4.613, 18.596], [1.968, 3.46, 17.45], [1.45, 5.876, 20.724], [4.82, 2.521, 11.321], [8.058, 10.491, 12.018], [4.036, 6.029, 21.0], [5.892, 1.42, 17.356], [3.239, 10.328, 12.311], [6.585, 4.481, 17.104], [1.169, 3.804, 19.429], [1.691, 9.547, 16.634], [0.971, 8.169, 13.499], [2.342, 7.925, 16.355], [0.392, 7.806, 19.462], [0.126, 9.735, 17.499], [3.97, 0.94, 16.754], [6.327, 8.31, 16.587], [3.208, 6.378, 17.372], [5.956, 1.937, 13.574]]}, "run_times": ["melt and quench of 2 cells with the learned potential PET-MAD, 64 runs (170 atoms): 4,254 to 5,451 s each on 4 vCPUs (AMD EPYC).", "r²SCAN relaxation, 128 runs (170 atoms): 150 to 1,060 s each on 16 vCPUs (AMD EPYC, Intel Xeon).", "HSE06 single point, 4 runs (170 atoms): 448 to 1,343 s each on 16 vCPUs (AMD EPYC, Intel Xeon)."]}